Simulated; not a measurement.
{"formula": "NaLuCl4", "space_group": "Pbcn", "property": "Bader charges", "method": {"name": "r²SCAN+rVV10, with Bader's analysis of the density", "program": "our DFT code", "known_error": "In our tests on over 100 crystals, our DFT code's and VASP's mean charges of an element differed by 0.01 e in the median, and by about 0.3 e at most, in perchlorates, where our DFT code's match a calculation with all the electrons."}, "notes": ["A Bader charge is not an oxidation state: in a salt it's usually smaller, and in an alloy it also counts how the atoms share the space.", "Our own script averages the atoms' charges, and gives any maximum of the density on a bond between two like atoms of a non-metal or metalloid to those atoms.", "The remaining notes are on the crystal's structure and ground state.", "The gap of a halide in r²SCAN+rVV10 is typically 25 to 35% too narrow, by our tests."], "values": {"mean_charges_e": {"Na": 0.89, "Lu": 2.13, "Cl": -0.76}, "mean_basin_volumes_Å3": {"Na": 9.3, "Lu": 13.3, "Cl": 33.2}}, "structure": {"cell": {"a": 6.1, "b": 15.686, "c": 6.531}, "sites": [["Na", "4c", 0, 0.181, 0.25], ["Lu", "4c", 0, 0.4271, 0.25], ["Cl", "8d", 0.2371, 0.4495, 0.5766], ["Cl", "8d", 0.2437, 0.3162, 0.0969]], "relaxed_in": "r²SCAN+rVV10", "starting_structure": "a calculated one from the Materials Project"}, "ground_state": {"method": "r²SCAN+rVV10", "program": "our DFT code", "energy_above_hull_meV_per_atom": 0, "magnetic_order": "none"}, "run_times": {"this_property": ["Our DFT code, r²SCAN+rVV10 single point with Bader charges (24 atoms, 60 k-points): 25 s on 16 vCPUs (AMD EPYC)."]}}